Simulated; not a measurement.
{"material": "GaN with La on 33.3% of the cation sites, as a (0001) film at +2% biaxial strain", "wanted": "its permittivity, stiffness and piezoelectric constants", "series": ["GaN with 16 X on cation sites, in a cell of 48 formula units, as a film at +2% strain: the element X changes", "GaN with n La on cation sites, in a cell of 48 formula units, as a film at +2% strain: the number n changes", "GaN with 16 La on cation sites, in a cell of 48 formula units, as a film: the strain changes"], "method": "Plane-wave PAW DFT in our DFT code, at 0 K, in a neutral periodic cell of 48 formula units, Ga32La16N48, with a smooth cutoff centred at 570 eV (510 in HSE06). Structures were searched with the learned potential PET-MAD, and relaxed on the forces of r²SCAN+rVV10. The cations are in one fixed quasi-random arrangement. The film is a bulk cell with no surfaces, whose plane is held at this strain from the same composition's stress-free wurtzite phase (positive is tensile). Its height is free. Values in r²SCAN, PBEsol and LDA are each relaxed again in that functional, on its own lattice. Gaps are between the last filled and the first empty level on four k-points that include Γ, after a search for lower electronic states, and HSE06's are on the r²SCAN+rVV10 structures. Optical permittivities and Born charges are by perturbation theory, on k-points that our DFT code refines. The ions' harmonic response, the stiffness and the Berry phases are by finite differences on a shifted 2×2×2 k-mesh.", "definitions": "Permittivities are relative and at fixed strain, stiffnesses are at fixed field, and piezoelectric constants are the proper ones. All are those of one domain, with no part from moving walls, hopping defects or a change of phase. Axis 3 is c, from a cation to the anion that it bonds along c, and the tensors are averaged about it. d33f = e33/C33 and e31f = e31 − e33·C13/C33 are a clamped film's, kt² = e33²/(e33² + ε₀·ε33·C33), and the sound speed is the longitudinal one at open circuit. Stiffnesses are the slopes of the stress in the strained state, and C13 is that of σ3. The effective polar frequency is that at which one vibration with all the Born charges' strength would give the ions' part of the permittivity. The shifts are means along axis 3, for a field or a strain along it, and linearity is tested only there. Coordinations are Hoppe's effective ones.", "known_errors": ["Mean errors of r²SCAN+rVV10 against measurements at room temperature, with marks that were set beforehand: undoped wurtzites' stiffness, 5% on 15 values (mark 10%); undoped wurtzites' piezoelectric constants, 17% on 6 values (mark 20%); undoped wurtzites' static permittivity, 8% on 5 values (mark 15%); d33 in wurtzite alloys other than AlScN, 57% on 4 values (mark 30%), which misses; their gain in d33, 37% on 6 changes with doping (mark 50%); wurtzites' optical permittivity, 12% on 11 values (mark 10%) and 37% on 5 changes with doping (mark 50%), which misses.", "For GaN alone, the sizes were off by these amounts: static permittivity +0 to +1% (2 values); stiffness −2 to +5% (5 values); optical permittivity +1% (1 value).", "Most alloys' measured values are films' or resonators', and laboratories differ by up to about half, so that error may not all be the method's. Strained films, GaN's piezoelectric constants and hosts other than AlN, GaN and ZnO weren't checked against measurements.", "Against denser k-meshes, in three alloys, the semilocal permittivities, stiffnesses and e33 moved by 0.2% at most, and the shears' e by under 2%.", "In 8 polar cells VASP, along our DFT code's patterns of shifts, differed on average by 12.6% in the ions' part of ε33, 1.2% in e33 and 0.3% in C33.", "In 12 nitride alloys, the standard deviation between two or three quasi-random arrangements was 0 to 8% in e33, 1 to 12% in d33f and 0 to 5% in ε33."], "doubts": ["Some of these results are doubtful; see the notes after them."], "phases": {"wurtzite": {"static_permittivity_33": {"r²SCAN+rVV10": 21.21, "r²SCAN": 23.51, "PBEsol": 23.23, "LDA": 21.43}, "static_permittivity_11": {"r²SCAN+rVV10": 18.13, "r²SCAN": 17.93, "PBEsol": 18.57, "LDA": 18.14}, "optical_permittivity_33": {"r²SCAN+rVV10": 6.8, "r²SCAN": 6.76, "PBEsol": 7.52, "LDA": 7.41}, "optical_permittivity_11": {"r²SCAN+rVV10": 6.95, "r²SCAN": 6.89, "PBEsol": 7.66, "LDA": 7.58}, "e33_C_per_m2": {"r²SCAN+rVV10": 1.44, "r²SCAN": 1.06, "PBEsol": 1.71, "LDA": 1.45}, "e31_C_per_m2": {"r²SCAN+rVV10": -0.83, "r²SCAN": -0.8, "PBEsol": -0.82, "LDA": -0.92}, "e15_C_per_m2": {"r²SCAN+rVV10": -0.64, "r²SCAN": -0.52, "PBEsol": -0.6, "LDA": -0.64}, "d33f_pm_per_V": {"r²SCAN+rVV10": 8.14, "r²SCAN": 5.72, "PBEsol": 11.41, "LDA": 7.67}, "e31f_C_per_m2": {"r²SCAN+rVV10": -1.61, "r²SCAN": -1.3, "PBEsol": -1.81, "LDA": -1.67}, "thickness_coupling_kt2_percent": {"r²SCAN+rVV10": 5.9, "r²SCAN": 2.8, "PBEsol": 8.7, "LDA": 5.6}, "C33_GPa": {"r²SCAN+rVV10": 177, "r²SCAN": 185, "PBEsol": 150, "LDA": 190}, "C11_GPa": {"r²SCAN+rVV10": 167, "r²SCAN": 165, "PBEsol": 161, "LDA": 172}, "C12_GPa": {"r²SCAN+rVV10": 96, "r²SCAN": 91, "PBEsol": 91, "LDA": 97}, "C13_GPa": {"r²SCAN+rVV10": 96, "r²SCAN": 87, "PBEsol": 87, "LDA": 97}, "C44_GPa": {"r²SCAN+rVV10": 41, "r²SCAN": 43, "PBEsol": 39, "LDA": 41}, "sound_speed_along_c_km_per_s": {"r²SCAN+rVV10": 5.52, "r²SCAN": 5.58, "PBEsol": 5.15, "LDA": 5.61}, "gap_eV": {"r²SCAN+rVV10": 1.47, "r²SCAN": 1.47, "PBEsol": 1.09, "LDA": 1.18, "HSE06": 2.25}, "lattice_constants_A": {"r²SCAN+rVV10": [3.5, 5.411], "r²SCAN": [3.514, 5.431], "PBEsol": [3.5, 5.399], "LDA": [3.462, 5.353]}, "what_explains_them_in_r²SCAN+rVV10": {"c_over_a": 1.546, "mean_u": 0.3897, "least_and_most_buckling_of_a_column_A": [0.19, 0.82], "volume_per_cation_site_A3": 28.7, "density_g_per_cm3": 6.178, "by_element": {"Ga": {"coordination": 3.9, "bond_A": 1.993, "bader_charge_e": 1.58, "born_charge_11_33_e": [2.75, 2.79], "shift_against_N_pm_per_MV_per_cm": 0.53, "shift_against_N_pm_per_percent_of_strain": 1.12}, "La": {"coordination": 4.1, "bond_A": 2.391, "bader_charge_e": 1.84, "born_charge_11_33_e": [3.87, 4.02], "shift_against_N_pm_per_MV_per_cm": 0.95, "shift_against_N_pm_per_percent_of_strain": 1.34}, "N": {"coordination": 3.2, "bond_A": 2.032, "bader_charge_e": -1.66, "born_charge_11_33_e": [-3.12, -3.2]}}, "mean_stress_in_the_plane_GPa": 3.5, "effective_polar_frequency_11_33_per_cm": [353, 318], "ions'_part_of_the_permittivity_33": {"linear": 14.41, "between fields of ±1 MV/cm": 14.51}, "with_the_ions_clamped": {"e33_C_per_m2": -0.91, "C33_GPa": 298}, "ions'_part_of_e33_C_per_m2": {"linear": 2.36, "between strains of ±0.5%": 2.35}}}}, "changes": {"from": "GaN with La on 33.3% of the cation sites, as a (0001) film at 0% biaxial strain", "the wurtzite phase's static permittivity along c": {"r²SCAN+rVV10": 1.49, "r²SCAN": 3.45, "PBEsol": 2.26, "LDA": 0.74, "methods_agree_on_the_sign": "yes"}, "the wurtzite phase's e33, in C/m²": {"r²SCAN+rVV10": 0.39, "r²SCAN": 0.11, "PBEsol": 0.57, "LDA": 0.3, "methods_agree_on_the_sign": "yes"}, "the wurtzite phase's d33 with its plane clamped, in pm/V": {"r²SCAN+rVV10": 3.18, "r²SCAN": 1.15, "PBEsol": 5.71, "LDA": 2.3, "methods_agree_on_the_sign": "yes"}, "the wurtzite phase's thickness coupling kt², in %": {"r²SCAN+rVV10": 3.0, "r²SCAN": 0.4, "PBEsol": 5.3, "LDA": 2.3, "methods_agree_on_the_sign": "yes"}, "the wurtzite phase's C33, in GPa": {"r²SCAN+rVV10": -34, "r²SCAN": -24, "PBEsol": -50, "LDA": -25, "methods_agree_on_the_sign": "yes"}}, "r²SCAN+rVV10_structure_of_the_wurtzite_phase": {"cell_A": [[10.5, 0.0, 0.0], [0.0, 12.124, 0.0], [0.0, 0.0, 10.823]], "fractional_positions": {"Ga": "0.9982 0.0236 0.9937; 0.1674 0.2400 0.9958; 0.9959 0.1531 0.2424; 0.9933 0.0179 0.5019; 0.1346 0.2608 0.4982; 0.9870 0.1740 0.7478; 0.1578 0.4110 0.7517; 0.9938 0.6778 0.2723; 0.1543 0.9331 0.2672; 0.9818 0.4968 0.5196; 0.9844 0.6747 0.7490; 0.1534 0.9212 0.7568; 0.3245 0.1675 0.2693; 0.5150 0.4051 0.2666; 0.5244 0.2471 0.4740; 0.3372 0.4949 0.0119; 0.4989 0.7387 0.9950; 0.5305 0.9185 0.2613; 0.5231 0.7488 0.5076; 0.5160 0.9018 0.7431; 0.8247 0.2458 0.9816; 0.6831 0.1506 0.2658; 0.6886 0.9918 0.5019; 0.8330 0.2473 0.5075; 0.6736 0.1586 0.7287; 0.8289 0.4118 0.7413; 0.6469 0.4951 0.9919; 0.8491 0.9219 0.2649; 0.6845 0.5027 0.5107; 0.8282 0.7500 0.5141; 0.6761 0.6666 0.7433; 0.8459 0.9283 0.7397", "La": "0.1554 0.4038 0.2290; 0.9824 0.4921 0.9698; 0.1258 0.7647 0.0147; 0.1483 0.7673 0.5003; 0.3391 0.9907 0.0098; 0.5057 0.2627 0.0310; 0.3578 0.0074 0.4839; 0.3168 0.1605 0.7291; 0.5202 0.4000 0.7382; 0.3506 0.6777 0.2407; 0.3277 0.4825 0.4865; 0.3409 0.6713 0.7576; 0.6722 0.0101 0.9925; 0.8354 0.4009 0.2570; 0.7982 0.7691 0.9899; 0.6883 0.6624 0.2529", "N": "0.0002 0.0011 0.1854; 0.1636 0.2112 0.1776; 0.9854 0.1730 0.4310; 0.1175 0.4141 0.4435; 0.0010 0.0145 0.6845; 0.1258 0.2633 0.6815; 0.9964 0.1811 0.9327; 0.1866 0.4014 0.9539; 0.9864 0.5390 0.1856; 0.1529 0.7695 0.2478; 0.9660 0.6517 0.4538; 0.1463 0.9552 0.4408; 0.9940 0.5008 0.7106; 0.1400 0.7609 0.7279; 0.9659 0.6720 0.9229; 0.1443 0.9461 0.9333; 0.3464 0.0012 0.2407; 0.5090 0.2348 0.2559; 0.3123 0.2110 0.4445; 0.5417 0.4102 0.4475; 0.3342 0.9600 0.7057; 0.5190 0.2161 0.6531; 0.3270 0.1731 0.9438; 0.4857 0.4328 0.9453; 0.3584 0.4735 0.2070; 0.5288 0.7805 0.1687; 0.3563 0.6828 0.4699; 0.5474 0.8992 0.4385; 0.3119 0.4806 0.6991; 0.5350 0.7529 0.6833; 0.3292 0.6591 0.9934; 0.5158 0.8821 0.9192; 0.6845 0.9981 0.2153; 0.8308 0.2168 0.1675; 0.6874 0.1559 0.4448; 0.8310 0.4104 0.4736; 0.6775 0.9958 0.6878; 0.8295 0.2483 0.6874; 0.6698 0.1827 0.9072; 0.7889 0.4000 0.9249; 0.6502 0.4751 0.1724; 0.8641 0.7737 0.2027; 0.6765 0.6622 0.4640; 0.8481 0.9160 0.4508; 0.6955 0.5146 0.6870; 0.8327 0.7606 0.6971; 0.6347 0.6446 0.9246; 0.8601 0.9441 0.9172"}}, "notes_on_the_results": {"doubts": ["The methods disagree widely on the wurtzite phase's d33 with its plane clamped, in pm/V: from 5.72 to 11.41."]}, "run_times": ["one phase's search with PET-MAD, and its r²SCAN+rVV10 relaxations in our DFT code (96 atoms): 248 s on 4 vCPUs (AMD EPYC).", "one phase's search with PET-MAD, and its r²SCAN+rVV10 relaxations in our DFT code (96 atoms): 198 s on 8 vCPUs (AMD EPYC).", "one phase's r²SCAN+rVV10 relaxations in our DFT code as a clamped film, with starts and steps from PET-MAD (96 atoms): 461 s on 8 vCPUs (AMD EPYC).", "r²SCAN+rVV10 relaxations and responses to fields and strains, for 1 phase, in our DFT code (96 atoms): 170 s on one H200.", "the phases relaxed again in r²SCAN, in our DFT code, with steps from PET-MAD (96 atoms): 278 s on 8 vCPUs (AMD EPYC).", "r²SCAN relaxations and responses to fields and strains, for 1 phase, in our DFT code (96 atoms): 111 s on one H200.", "the phases relaxed again in PBEsol, in our DFT code, with steps from PET-MAD (96 atoms): 218 s on 8 vCPUs (AMD EPYC).", "PBEsol relaxations and responses to fields and strains, for 1 phase, in our DFT code (96 atoms): 102 s on one H200.", "the phases relaxed again in LDA, in our DFT code, with steps from PET-MAD (96 atoms): 189 s on 8 vCPUs (AMD EPYC).", "LDA relaxations and responses to fields and strains, for 1 phase, in our DFT code (96 atoms): 98 s on one H200.", "HSE06 single points in our DFT code, with a search for lower electronic states (96 atoms): 12 s on one H200."]}